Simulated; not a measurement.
{"material": "amorphous SiO₂/largely crystalline HfO₂ with an oxide layer of 75% Dy and 25% Ca", "family": "dipole layers between amorphous silica and largely crystalline hafnia", "design": {"dopant": "Ca", "codopant": "Dy", "share": 75}, "added_cations_1e14_per_cm2": {"Ca": 1.81, "Dy": 5.44}, "method": "Learned potentials made this structure. NEP89 quenched the two films, and PET-MAD relaxed them, and then, with every mass set to 25 u, melted the middle of the stack at 5000 K, held it at 3200 K for 4.5 ps, cooled it to 1400 K in 9 ps and then to 100 K, and relaxed it. r²SCAN in our DFT code at 500 eV (PAW, Γ point, dipole correction) then relaxed it for up to 12 steps, towards 0.12 eV/Å. Atoms tagged 0 stayed where the potentials put them, and those tagged 2 moved as one body. The undoped stacks' and crystalline oxides' values were calculated beforehand in our DFT code, with the same PAW files. A threshold shift is the vacuum step of a blank, which is the same stack with a layer of HfO₂, less this stack's. The learned potential is poor for open 4f shells, so it melted Y in place of Dy, and only the DFT relaxation tells the two apart. There Dy is trivalent, with its 4f electrons held in the core, so their levels are left out of the gap.", "check_against_measurements": "This method missed its check: for six elements, differences between mean shifts were 0.32 V off, where 0.25 was allowed and predicting no change gives 0.44. That supports a large change's direction, and not its size. The other quantities are unchecked. No measured shift was compared for Ca. Measured with Dy alone, in other stacks: about −0.25 V from a 1 nm cap, of which an unknown share reached the interface (Van Elshocht et al., Journal of Vacuum Science and Technology B 27, 209, 2009).", "limits": "There is no silicon channel, gate metal or fixed charge, and the layer was put at the interface by hand. The potentials have no explicit long-range electrostatics. PET-MAD's energies favour large dipoles more than r²SCAN's do, so it probably exaggerates differences between layers. The slab's free faces can set its gap. The melt's height is fixed by an assumed volume for each oxide, which the added thickness mostly repeats.", "note": "This is one small glass. Its step scatters from glass to glass by 0.6 to 1.2 V, depending on the layer, so only the mean of many is a prediction. A state's shares are as our DFT code divides it among the atoms, and another division would give other shares.", "caution": "Some of these results are doubtful; see the notes after them.", "zero_of_the_shifts": "The blank only adds HfO₂ to HfO₂, which should shift nothing, yet its vacuum step lies 0.26 ± 0.05 V from that of the stack with no layer, for an unknown cause. So the zero of these shifts is unsure by about that much, and those from the blank were mostly more negative than the measured ones.", "threshold_shift_of_all_cells_V": {"mean": -0.595, "standard_error": 0.078, "cells": 128, "mean_from_the_stack_with_no_layer": -0.33}, "r2SCAN": {"vacuum_step_hafnia_less_silica_eV": -0.578, "slab_gap_eV": 4.041, "highest_filled_state_shares": {"Si": 0.0, "O": 0.96, "Hf": 0.04, "Dy": 0.0, "Ca": 0.0}, "lowest_empty_state_shares": {"Si": 0.15, "O": 0.66, "Hf": 0.01, "Dy": 0.12, "Ca": 0.06}, "threshold_shift_V": -1.505, "largest_force_left_eV_per_angstrom": 0.237, "dopants": {"Ca": {"effective_coordination_number": 5.43, "oxygen_bond_angstrom": 2.41, "share_of_its_oxygens_on_Si": 0.75, "share_of_its_oxygens_on_Hf": 0.25}, "Dy": {"effective_coordination_number": 5.26, "oxygen_bond_angstrom": 2.245, "share_of_its_oxygens_on_Si": 0.5, "share_of_its_oxygens_on_Hf": 0.5}}, "Si_O_Si_bridges": 42, "oxygens_on_one_Si": 12, "O_O_bonds": 0}, "structure_from_the_learned_potentials": {"cell_angstrom": [10.5, 10.5, 29.0], "elements": "Si Si Si O O Si O Si O O O O O Si O Si O Si O O O Si O O Si O O O O O Si Si Si O Si Si O Si O O O O Si O Si O O O O O Si Si O O O Si Si O O O Si O O Si O O O O O O O O Hf O O O Hf O O O O O O O O O O O Hf Hf O O O O Hf O Hf Hf Hf Hf Hf O O O O Hf O Hf O Hf Hf O O O O Hf O O Hf O Hf Hf Hf O O Hf Hf O Hf Hf O O O O Hf O O O O O O O O O Dy O O Ca O Dy O Dy Dy O O Ca O O Dy O O O Dy", "tags": "1000001001111010101000100000111111001100000110100011111111101111011010001222122122122221111112211121212112121222112111222112211122122121112212211111111111111111111", "positions_angstrom": [[4.646, 5.444, 11.89], [4.351, 6.326, 8.883], [2.448, 8.462, 8.034], [2.838, 4.144, 6.194], [7.627, 9.33, 5.336], [5.653, 1.527, 7.783], [5.0, 0.924, 9.155], [7.677, 0.293, 6.03], [6.146, 0.677, 6.464], [9.042, 5.976, 11.967], [7.192, 5.109, 15.328], [4.089, 6.069, 10.473], [6.939, 7.962, 12.291], [7.079, 5.138, 6.136], [7.656, 1.135, 15.017], [1.261, 4.443, 6.444], [2.766, 6.521, 17.524], [0.442, 7.311, 6.385], [5.171, 9.324, 10.62], [1.574, 8.473, 6.65], [0.241, 3.421, 5.642], [9.214, 2.897, 5.959], [0.736, 6.104, 10.252], [8.537, 1.519, 5.3], [8.112, 7.9, 5.966], [5.745, 7.101, 8.724], [7.882, 7.853, 7.587], [10.353, 6.924, 7.835], [1.174, 6.067, 12.861], [9.084, 1.181, 12.574], [1.553, 9.357, 10.801], [9.137, 0.305, 11.171], [7.577, 6.634, 11.577], [1.487, 8.581, 9.379], [7.291, 6.694, 8.576], [4.309, 4.074, 6.872], [7.721, 10.03, 11.093], [8.797, 8.248, 15.091], [3.362, 9.729, 8.382], [4.557, 2.524, 7.185], [8.149, 4.062, 5.575], [8.451, 0.153, 7.448], [8.473, 1.536, 8.317], [2.041, 8.374, 11.988], [4.11, 10.218, 9.744], [7.405, 5.312, 7.728], [0.062, 10.012, 11.082], [3.285, 7.091, 7.948], [7.002, 2.208, 8.386], [9.685, 7.836, 5.532], [6.349, 9.429, 11.79], [0.176, 5.533, 11.668], [7.867, 6.967, 10.033], [6.356, 5.545, 11.829], [9.27, 4.736, 9.46], [9.023, 0.733, 14.242], [2.354, 7.211, 13.098], [9.031, 1.374, 9.889], [9.8, 8.268, 16.369], [4.376, 4.826, 8.307], [8.754, 5.21, 14.946], [4.373, 3.921, 12.325], [3.883, 6.506, 12.958], [0.012, 5.533, 8.862], [0.984, 4.418, 8.063], [2.797, 0.001, 10.723], [1.829, 4.56, 15.709], [9.368, 2.627, 7.557], [7.218, 8.257, 15.419], [7.318, 6.586, 5.402], [1.026, 5.926, 5.806], [5.529, 4.662, 5.947], [1.437, 9.976, 19.529], [3.898, 6.504, 21.878], [6.386, 1.258, 23.637], [3.898, 10.004, 21.88], [6.55, 3.093, 19.561], [6.428, 6.504, 21.68], [1.181, 6.5, 21.701], [7.935, 2.986, 17.786], [6.385, 4.755, 23.634], [3.586, 1.25, 23.698], [5.254, 1.245, 20.056], [8.825, 8.252, 23.7], [1.14, 4.751, 23.657], [6.385, 8.26, 23.63], [9.155, 2.997, 21.886], [7.756, 1.321, 19.807], [6.689, 10.0, 19.566], [4.092, 8.296, 18.077], [5.214, 8.347, 19.917], [0.101, 4.722, 20.034], [2.126, 7.721, 14.584], [6.427, 10.011, 21.676], [2.437, 6.501, 23.281], [5.364, 4.772, 20.053], [1.613, 6.364, 19.553], [9.31, 4.755, 18.324], [10.273, 1.249, 22.18], [9.225, 1.283, 18.439], [7.678, 10.002, 23.265], [2.539, 8.176, 19.546], [1.182, 10.002, 21.7], [9.12, 4.035, 13.93], [2.549, 4.571, 19.21], [2.437, 3.0, 23.28], [5.434, 10.189, 17.917], [10.27, 4.749, 22.183], [5.478, 6.746, 17.881], [7.678, 6.502, 23.267], [2.437, 10.001, 23.281], [9.154, 10.0, 21.884], [7.841, 4.688, 19.73], [2.588, 2.449, 17.576], [6.43, 3.0, 21.678], [1.381, 2.911, 19.559], [2.858, 10.071, 17.859], [8.166, 10.014, 18.047], [7.678, 2.998, 23.266], [3.585, 8.251, 23.697], [5.016, 4.754, 22.161], [3.19, 4.396, 17.134], [6.622, 6.455, 19.534], [1.182, 2.995, 21.698], [3.901, 3.002, 21.882], [9.232, 8.247, 18.406], [4.035, 1.206, 18.434], [0.005, 8.409, 19.994], [5.015, 8.255, 22.159], [5.018, 1.254, 22.16], [2.312, 1.811, 14.023], [1.141, 8.253, 23.658], [8.824, 4.748, 23.698], [0.189, 6.505, 18.195], [10.271, 8.252, 22.183], [7.742, 8.251, 19.836], [10.486, 1.237, 20.069], [10.468, 2.956, 18.131], [1.142, 1.253, 23.657], [8.828, 1.248, 23.699], [0.224, 10.351, 17.954], [9.155, 6.501, 21.888], [3.584, 4.753, 23.695], [2.562, 1.226, 19.865], [5.583, 6.62, 15.703], [9.691, 5.028, 16.267], [4.731, 4.598, 15.962], [8.701, 3.53, 11.219], [5.707, 10.275, 13.019], [6.424, 3.071, 16.049], [9.16, 6.766, 14.456], [0.758, 3.338, 14.059], [5.919, 10.102, 15.419], [10.292, 1.425, 14.955], [4.986, 1.597, 15.217], [1.62, 0.645, 16.068], [4.528, 8.504, 16.062], [8.163, 6.518, 18.09], [0.966, 6.613, 16.049], [9.136, 9.572, 14.172], [0.281, 3.934, 11.878], [5.242, 2.835, 17.966], [4.191, 1.889, 13.239]]}, "structure_after_r2SCAN": {"cell_angstrom": [10.5, 10.5, 29.0], "elements": "Si Si Si O O Si O Si O O O O O Si O Si O Si O O O Si O O Si O O O O O Si Si Si O Si Si O Si O O O O Si O Si O O O O O Si Si O O O Si Si O O O Si O O Si O O O O O O O O Hf O O O Hf O O O O O O O O O O O Hf Hf O O O O Hf O Hf Hf Hf Hf Hf O O O O Hf O Hf O Hf Hf O O O O Hf O O Hf O Hf Hf Hf O O Hf Hf O Hf Hf O O O O Hf O O O O O O O O O Dy O O Ca O Dy O Dy Dy O O Ca O O Dy O O O Dy", "tags": "1000001001111010101000100000111111001100000110100011111111101111011010001222122122122221111112211121212112121222112111222112211122122121112212211111111111111111111", "positions_angstrom": [[4.63, 5.55, 11.883], [4.351, 6.326, 8.883], [2.448, 8.462, 8.034], [2.838, 4.144, 6.194], [7.627, 9.33, 5.336], [5.653, 1.527, 7.783], [5.0, 0.966, 9.153], [7.677, 0.293, 6.03], [6.146, 0.677, 6.464], [9.08, 6.065, 11.847], [7.181, 5.435, 15.037], [4.055, 6.128, 10.467], [6.929, 8.071, 12.221], [7.079, 5.138, 6.136], [7.464, 1.427, 14.564], [1.261, 4.443, 6.444], [2.764, 6.829, 16.996], [0.442, 7.311, 6.385], [5.163, 9.327, 10.523], [1.574, 8.473, 6.65], [0.241, 3.421, 5.642], [9.214, 2.897, 5.959], [0.806, 6.136, 10.221], [8.537, 1.519, 5.3], [8.112, 7.9, 5.966], [5.745, 7.101, 8.724], [7.882, 7.853, 7.587], [10.353, 6.924, 7.835], [1.167, 6.437, 12.824], [9.156, 1.407, 12.407], [1.557, 9.517, 10.67], [9.155, 0.384, 11.111], [7.587, 6.722, 11.544], [1.404, 8.693, 9.29], [7.291, 6.694, 8.576], [4.309, 4.074, 6.872], [7.722, 10.142, 11.037], [8.737, 8.449, 14.665], [3.362, 9.729, 8.382], [4.557, 2.524, 7.185], [8.149, 4.062, 5.575], [8.451, 0.153, 7.448], [8.473, 1.536, 8.317], [2.244, 8.522, 11.725], [4.104, 10.267, 9.711], [7.405, 5.312, 7.728], [0.074, 10.078, 11.077], [3.285, 7.091, 7.948], [7.002, 2.208, 8.386], [9.685, 7.836, 5.532], [6.331, 9.528, 11.685], [0.245, 5.691, 11.677], [7.867, 7.044, 10.006], [6.335, 5.672, 11.84], [9.3, 4.773, 9.468], [8.884, 0.938, 14.016], [2.418, 7.512, 12.951], [9.099, 1.407, 9.826], [9.91, 8.556, 15.773], [4.376, 4.826, 8.307], [8.68, 5.394, 14.514], [4.325, 4.04, 12.296], [3.912, 6.703, 12.938], [0.038, 5.551, 8.861], [0.984, 4.418, 8.063], [2.775, 0.181, 10.613], [1.939, 4.795, 15.337], [9.368, 2.627, 7.557], [7.203, 8.48, 15.096], [7.318, 6.586, 5.402], [1.026, 5.926, 5.806], [5.529, 4.662, 5.947], [1.467, 10.266, 18.939], [3.927, 6.81, 21.232], [6.414, 1.564, 22.991], [3.927, 10.31, 21.234], [6.552, 3.398, 18.927], [6.456, 6.811, 21.034], [1.209, 6.806, 21.056], [7.899, 3.307, 17.163], [6.413, 5.062, 22.989], [3.614, 1.556, 23.052], [5.276, 1.566, 19.373], [8.854, 8.558, 23.055], [1.168, 5.057, 23.012], [6.414, 8.567, 22.984], [9.183, 3.303, 21.24], [7.811, 1.616, 19.12], [6.71, 10.331, 18.93], [4.085, 8.546, 17.523], [5.266, 8.604, 19.294], [0.097, 5.016, 19.402], [2.062, 8.27, 14.314], [6.456, 10.317, 21.03], [2.466, 6.808, 22.635], [5.384, 5.086, 19.403], [1.603, 6.695, 18.971], [9.306, 5.05, 17.765], [10.301, 1.555, 21.535], [9.257, 1.558, 17.73], [7.707, 10.308, 22.619], [2.577, 8.491, 18.996], [1.21, 10.308, 21.054], [8.823, 4.053, 13.63], [2.569, 4.927, 18.752], [2.465, 3.306, 22.635], [5.382, 10.435, 17.362], [10.298, 5.055, 21.537], [5.432, 6.96, 17.273], [7.706, 6.808, 22.622], [2.465, 10.308, 22.636], [9.183, 10.306, 21.238], [7.851, 4.991, 19.138], [2.579, 2.886, 17.149], [6.458, 3.306, 21.032], [1.408, 3.21, 18.906], [2.807, 10.337, 17.226], [8.102, 10.317, 17.32], [7.706, 3.305, 22.621], [3.614, 8.558, 23.051], [5.045, 5.06, 21.516], [3.378, 4.728, 16.735], [6.643, 6.771, 18.895], [1.211, 3.302, 21.053], [3.929, 3.309, 21.236], [9.274, 8.586, 17.818], [3.986, 1.517, 17.747], [0.054, 8.639, 19.398], [5.044, 8.561, 21.513], [5.046, 1.56, 21.515], [2.03, 1.771, 13.842], [1.17, 8.559, 23.012], [8.852, 5.055, 23.053], [0.178, 6.786, 17.588], [10.299, 8.558, 21.537], [7.783, 8.595, 19.199], [10.521, 1.536, 19.386], [10.453, 3.258, 17.487], [1.17, 1.559, 23.012], [8.856, 1.554, 23.054], [0.144, 10.432, 17.426], [9.184, 6.807, 21.243], [3.613, 5.059, 23.05], [2.596, 1.498, 19.242], [5.52, 6.897, 15.072], [9.817, 5.161, 15.657], [4.718, 4.876, 15.312], [8.829, 3.584, 11.284], [5.63, 10.423, 12.823], [6.383, 3.362, 15.474], [9.054, 6.965, 14.044], [0.596, 3.378, 14.256], [5.916, 10.34, 15.159], [10.033, 1.476, 15.022], [4.794, 1.771, 15.004], [1.378, -0.057, 15.321], [4.474, 8.753, 15.518], [8.198, 6.825, 17.475], [0.986, 6.759, 15.548], [8.986, 9.799, 13.744], [0.397, 4.139, 12.054], [5.178, 3.241, 17.372], [3.928, 1.98, 13.085]]}, "notes_on_the_results": {"known_limit": "Where our DFT code holds a lanthanide's 4f shell in the core, it uses pslibrary's PAW files with an added f projector. That projector was set by agreement with VASP, so a repeat in VASP isn't wholly independent. "}, "run_times": ["melt and quench of 2 cells with the learned potential PET-MAD, 64 runs (163 atoms): 2,611 to 8,496 s each on 4 vCPUs (AMD EPYC, Intel Xeon).", "r²SCAN relaxation in our DFT code, 128 runs (163 atoms): 133 to 1,072 s each on 16 vCPUs (AMD EPYC, Intel Xeon).", "HSE06 single point in our DFT code, 4 runs (163 atoms): 507 to 1,267 s each on 16 vCPUs (AMD EPYC, Intel Xeon)."]}